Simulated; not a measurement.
{"formula": "Mg3As2", "space_group": "P-3m1", "property": "band gap under pressure", "method": {"name": "r²SCAN, from cells of slightly less and more volume with the shape and atoms relaxed, at 0 K", "program": "dft", "known_error": "In our tests of r²SCAN on nine mostly stiff crystals without moments, the gap's dE/d ln V was on average 1.0 eV from the measured one and its dE/dP 7 meV per GPa, though a soft crystal's error per GPa can be many times that."}, "notes": ["The remaining notes are on the crystal's structure and ground state.", "A real form can lie above another if it is made at high pressure or temperature. DFT can also misrank two forms, as r²SCAN puts rutile above anatase, and hcp Co above bcc.", "The gap in r²SCAN is typically 20 to 30% too narrow, by our tests."], "caution": "The crystal's structure or ground state is in some doubt; see the notes after the results.", "values": {"gap_slope_with_pressure_meV_per_GPa": -17.3, "gap_slope_with_log_volume_eV": 1.01, "least_direct_gap_slope_with_log_volume_eV": -4.88, "hydrostatic_bulk_modulus_GPa": 58.2}, "structure": {"cell": {"a": 4.261, "c": 6.734}, "sites": [["Mg", "1a", 0, 0, 0], ["Mg", "2d", "1/3", "2/3", 0.3579], ["As", "2d", "1/3", "2/3", 0.7669]], "relaxed_in": "r²SCAN", "starting_structure": "a calculated one from the Materials Project"}, "ground_state": {"method": "r²SCAN", "program": "dft", "energy_above_hull_meV_per_atom": 31, "band_gap_eV": 1.42, "magnetic_order": "none"}, "notes_on_the_results": {"notes": ["With 2% less and more volume (steps of 0.02 in ln V), and the shape and atoms relaxed, the pressure changes by +1.21 and −1.12 GPa, which is a bulk modulus of 58.2 GPa. Each 1% of volume changes a by 0.30% and c by 0.40%.", "The r²SCAN gap changes by −22 meV when squeezed and by +19 meV when stretched, so dE/d ln V is 1.01 eV and dE/dP is −17.3 meV per GPa.", "The least direct gap changes by +98 meV when squeezed and by −97 meV when stretched, so its dE/d ln V is −4.88 eV and its dE/dP is 83.8 meV per GPa.", "The remaining notes are on the crystal's structure and ground state.", "The crystal lies 31 meV per atom above another structure of this formula, a measured one (COD 1011347) in space group Ia-3."]}, "run_times": {"this_property": ["r²SCAN relaxation in a fixed cell (5 atoms, 450 k-points, 1 step): 9 s on 4 vCPUs (Intel Xeon Platinum 8488C).", "r²SCAN relaxation in a fixed cell, 2 runs (5 atoms, 450 k-points, 4 steps): 10 to 11 s each on 16 vCPUs (AMD EPYC).", "r²SCAN relaxation in a fixed cell, 2 runs (5 atoms, 450 k-points, 1 step): 9 to 10 s each on 4 vCPUs (AMD EPYC).", "r²SCAN single point with band energies, 3 runs (5 atoms, 108 k-points, bands at 47 k-points): 6 s each on 4 vCPUs (AMD EPYC), summing to 18 s.", "Together these used 8.7 vCPU-minutes."]}}